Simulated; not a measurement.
{"formula": "RbPb2CeCl8", "space_group": "P2/m", "property": "refractive index and optical absorption", "method": {"name": "r²SCAN+U by independent particles, moved to HSE06's gap, without excitons, local fields, phonons or spin–orbit coupling", "program": "dft", "known_error": "We have no test on magnets, and in our tests on 54 other crystals with direct gaps over 1.2 eV, it missed the refractive index measured below the gap by 3% on average."}, "notes": ["In a magnet one shift for all transitions is crude, and those within an ion's own shell, which colour many such crystals, are missing. With Pb, spin–orbit coupling could lower the edge by anything from almost nothing to about 1.2 eV, and no value from this spectrum is corrected for that. If p, d or f levels of Pb form a band edge, spin–orbit coupling mixes them, which can brighten a weak or forbidden transition, though not one that parity forbids. r²SCAN+U misplaces the f levels of Ce, so the transitions from or to them are unreliable.", "Spin–orbit coupling, which is left out, splits a partly filled f shell, and may change the gap and this spectrum markedly.", "The onsets share the error of HSE06's gap. We have no test on such magnets, and in our tests on 44 magnetic insulators of 3d metals HSE06 missed the measured gap by 0.7 eV on average.", "Coordinates of k are in the reciprocal axes of the conventional cell.", "The remaining notes are on the crystal's structure and ground state.", "In our tests on UO₂, CeO₂ and CeF₃, the gap in r²SCAN+U was about 1 to 3 eV too narrow (against the measured gaps in Chen and Kaltsoyannis, J. Phys. Chem. C 126, 11426, 2022; Lukens et al., Chemical Science, 2023; and Itoh et al., Journal of Luminescence, 2009).", "With spin–orbit coupling a gap in r²SCAN+U is usually too narrow, so it needn't be nearer the real one than the gap without.", "r²SCAN+U can choose the wrong magnetic order, or give one to a crystal that really has none."], "caution": "The crystal's structure or ground state is in some doubt; see the notes after the results.", "values": {"refractive_index_at_long_wavelengths": 1.72, "electronic_permittivity": 2.96, "refractive_index_at_589_nm": 1.75, "refractive_index_at_589_nm_by_polarisation": {"at 36° from c": 1.71, "at 36° from a": 1.75, "along b": 1.77}, "birefringence_at_long_wavelengths": 0.055, "birefringence_at_589_nm": 0.058, "abbe_number": 38, "onset_of_direct_absorption_at_1_per_μm_eV": 5.52, "onset_above_band_gap_eV": 1.4, "onset_of_direct_absorption_at_10_per_μm_eV": 6.42, "direct_absorption_at_589_nm_per_μm": 0, "efficiency_of_an_ideal_solar_cell_0.5_μm_thick_by_direct_absorption_percent": 0.0}, "structure": {"cell": {"a": 6.644, "b": 9.047, "c": 6.817, "beta": 90.7}, "sites": [["Rb", "1a", 0, 0, 0], ["Pb", "2l", 0.5, 0.2462, 0.5], ["Ce", "1b", 0, 0.5, 0], ["Cl", "2m", 0.2698, 0, 0.618], ["Cl", "2n", 0.2467, 0.5, 0.6679], ["Cl", "4o", 0.2467, 0.2819, 0.154]], "relaxed_in": "r²SCAN+U (U = 1 eV on Ce)", "starting_structure": "a calculated one from the Alexandria database"}, "ground_state": {"method": "r²SCAN+U", "program": "dft", "energy_above_hull_meV_per_atom": 65, "magnetic_order": "ferromagnetic", "kind_of_order_is_decided_in_this_method": false}, "notes_on_the_results": {"notes": ["Every transition is moved up by 2.01 eV, which makes the least direct gap 4.12 eV, as in HSE06. That is also its band gap.", "The transition across r²SCAN+U's least direct gap, at the zone-boundary point k = (0.5, 0.5, −0.5), is forbidden or nearly so: its Kane energy 2|p|²/m is under 0.01 eV. The first transition at that point whose mean Kane energy is 1 eV or more lies 2.60 eV higher.", "Direct absorption that is under 1 per μm, but can still matter in a thick piece, begins at the least direct gap of 4.12 eV.", "The polarisations' onsets lie close together: their spread, from where one reaches 1 per μm to where all do, is 0.07 eV.", "Up to 11 eV, the mean ε₂, smoothed by 0.1 eV, has a peak of 5.7 at 8.3 eV.", "The remaining notes are on the crystal's structure and ground state.", "The magnetic order is undecided, since the lowest states are too close to rank with confidence."]}, "run_times": {"this_property": ["HSE06 single point with band energies (12 atoms, 24 k-points, bands at 4 k-points, spin-polarised): 5.9 min on 16 vCPUs (Intel Xeon).", "r²SCAN+U single point with independent-particle optics, 2 runs (12 atoms, 96 k-points, spin-polarised): 79 s (1 k-point for the optics, 37 empty bands) and 10 min (83 empty bands, k·p interpolation between the k-points) on 16 vCPUs (Intel Xeon).", "Together these used 4.7 vCPU-hours."]}}